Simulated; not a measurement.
{"film": "amorphous ZnSnO₃", "guest": "Fe", "charge": "+3", "method": "Plane-wave PAW DFT in our DFT code, at Γ, in fixed periodic cells with one added atom of the guest. Many starts were proposed by a learned potential, and r²SCAN found every structure here, with a cutoff of 330 eV, coarse grids and a held total spin. Energies are single points at those structures, with a free spin and the program's search for lower electronic states, in r²SCAN, r²SCAN+rVV10 and PBEsol at 570 eV, and in HSE06 and DD-PBE0 at 510 eV. (The cutoffs are smooth, and the program's warnings quote their upper ends, 10% higher.) Another method may prefer another site, spin or path than r²SCAN's. DD-PBE0 is PBE0 with 1/ε∞ of exact exchange, here 0.24. A full shell with a wide gap was tested for a magnetic state only in r²SCAN. There is no spin–orbit coupling, and no thermal or zero-point term. A cell's highest filled and lowest empty Kohn–Sham levels are given where they lie at the guest, shifted for its images, which can put them outside the gap.", "cells": "The film is modelled by 6 periodic cells, with no surface, which were chosen from 8 for a low energy and a wide gap. First the learned potential PET-MAD-S 1.6 quenched them from the melt at a median rate of about 60 K/ps, with springs to keep hot anions from pairing. r²SCAN, in an earlier build of our DFT code, then aged each by keeping whichever of over 100 local disturbances lowered it, and r²SCAN+rVV10 relaxed it to zero stress. This record uses 2 of them.", "check_against_measurements": "This film and charge haven't been checked. In the method's main check, which it missed, singly charged ions' barriers in SiO₂ and As₂Se₃ were about a quarter too low. Six looser comparisons were from 56% too low to 31% too high, and four disputed or doubtful measurements were missed by factors of 2 to 9.", "known_errors": "Cells' barriers scatter by a median 21% of their mean. A missed chain leaves a barrier too high, and a missed site too low. Searched twice as hard from another seed, 11 barriers under 2.8 eV moved by a mean of 7% (37% at worst). Higher ones are usually too high: 11 moved by a mean of 12% (39% at worst), mostly downwards. The RPA, at r²SCAN's structures, differed from 113 full shells' barriers by a mean of 4%, and VASP's r²SCAN from 14 barriers by 1%. In cells four times as large, 9 barriers at charge +1 moved by a mean of 1.4%, and 3 other saddles weren't found again. Real films have rarer and deeper traps, and other defects, than a few small cells do.", "film_alone": {"atoms_in_a_cell": {"O": 63, "Sn": 21, "Zn": 21}, "density_g_per_cm3": 6.42, "r²SCAN_permittivity_at_Γ_as_a_median_of_three_cells": {"static": 15.03, "optical": 4.12}, "gap_at_Γ_eV": {"r²SCAN": 1.27, "r²SCAN+rVV10": 1.23, "PBEsol": 0.72, "HSE06": 2.41, "DD-PBE0": 3.04}}, "definitions": "A cell's barrier is the highest top on the lowest chain of hops found that takes the guest from its lowest site to a site at least 10 Å away, and counts from the lowest site. The search, in r²SCAN, pulled the guest from the low sites in many directions, ran elastic bands between some of them, converged the saddles that mattered, and relaxed to both sides of each. The other methods were run only at the first site and r²SCAN's one or two highest tops, so they can miss their own highest. It's that atom's own barrier, with no field and no other defect. The charge is the whole cell's, and the barrier has no correction for its images. The film's strain energy is that of its atoms as they stand, with the guest taken away, over the untouched film. Its lasting change compares the last site with the first, each emptied and relaxed. Two of the film's atoms count as bonded up to 0.33 Å over their covalent radii's sum, unless both are Si, Ge, B or P and they share two or more N, O or C neighbours. A bond is listed as broken or made only if their distance also changes by over 0.5 Å, and a metal's contacts with metals, Si or Ge aren't listed.", "this_charge's_mean_energy_over_the_stablest_at_mid-gap_eV": {"r²SCAN": 0.0, "HSE06": 0.0}, "methods_spread_percent_of_r²SCAN's": 14, "methods_agree_on_the_cells'_order": true, "rates": {"about": "log₁₀ of the rate a second of such a move, from each method's mean barrier, with an assumed prefactor of 10¹³ a second, no field, and the film and the charge unchanged. An error of 0.2 eV is 1.5 powers of ten at 400 °C.", "100 °C": {"r²SCAN": -21.2, "r²SCAN+rVV10": -21.3, "PBEsol": -18.5, "HSE06": -23.2, "DD-PBE0": -22.9, "r²SCAN's_slowest_and_fastest_cells": [-29.9, -12.4]}, "400 °C": {"r²SCAN": -5.9, "r²SCAN+rVV10": -6.0, "PBEsol": -4.4, "HSE06": -7.1, "DD-PBE0": -6.9, "r²SCAN's_slowest_and_fastest_cells": [-10.8, -1.1]}}, "by_cell": {"cell 1": {"search": "22 paths that a learned potential proposed, 608 pulls and 21 bands met 311 sites and 107 converged saddles, in 26,422 force calls, of which the last 4,748 gained little or nothing. It had gone on from a lower site that was found after it first ended.", "r²SCAN": {"lowest_site": {"film's_bonds_changed": {"broken": {"Zn–O": 5}, "made": {"Zn–O": 6}}, "neighbours_Å": "O 1.86, O 1.93, O 1.94, O 1.94, O 2.25", "guest's_Bader_charge_e": 1.86, "cell's_moment_μB": 5.0, "guest's_Hirshfeld_moment_μB": 4.07, "highest_filled_level": {"over_the_film's_valence_edge_eV": -0.48, "share_on_the_guest": 0.3}, "film's_strain_energy_eV": 5.92, "atoms_within_3.6_Å_of_the_guest_xyz": "O -1.74 0.10 -0.64; O 0.90 1.50 -0.81; O 0.79 -1.46 -1.00; O 1.23 -0.44 1.43; O -1.26 -0.90 1.64; Zn -2.47 -1.59 0.27; O -1.02 2.04 1.98; Sn 0.25 -1.88 2.46; O 0.25 -0.31 -3.30; Sn -0.29 -2.10 -2.62; Zn 0.39 2.27 -2.46; O -1.76 -2.55 -1.35; Zn 2.08 -2.78 -0.38; Zn 2.23 -0.21 -2.68; Sn 2.74 2.15 -0.31; O 2.14 2.32 1.64"}, "highest_top": {"distance_from_the_lowest_site_Å": 2.5, "film's_bonds_changed_since_then": {"broken": {"Zn–O": 8}, "made": {"Zn–O": 6}}, "neighbours_Å": "O 1.86, O 1.88, O 1.96, O 2.04", "guest's_Bader_charge_e": 1.73, "cell's_moment_μB": 5.0, "guest's_Hirshfeld_moment_μB": 4.0, "lowest_empty_level": {"over_the_film's_valence_edge_eV": 0.24, "share_on_the_guest": 0.58}, "film's_strain_energy_eV": 4.99, "atoms_within_3.6_Å_of_the_guest_xyz": "O 0.98 -1.01 -1.21; O -1.11 1.38 -0.63; O -1.05 -0.26 1.63; O 1.73 -0.16 1.08; O -1.65 -2.09 -0.75; Sn -2.53 0.88 0.70; Zn 0.12 -2.75 -0.45; Sn 0.62 0.50 2.77; O 0.36 2.28 1.88; Sn 2.88 -0.33 -0.68; Zn 0.28 -0.75 -2.96; O 2.39 1.65 -1.17; O -1.56 -0.21 -3.04; Zn -1.48 1.82 -2.57; O 1.31 -3.07 1.04; Zn 1.50 3.11 0.57"}, "hops": [{"top_eV": 3.18, "neighbours_at_the_top_Å": "O 1.86, O 1.88, O 1.96, O 2.04", "next_site_eV": 1.36, "neighbours_there_Å": "O 1.87, O 1.88, O 1.90, O 1.95", "guest_moves_Å": 3.6, "film's_largest_move_Å": 5.1, "lesser_sites_passed": 11}, {"top_eV": 2.71, "neighbours_at_the_top_Å": "O 1.85, O 1.93, O 2.03, O 2.06, O 2.42", "next_site_eV": 0.87, "neighbours_there_Å": "O 1.84, O 1.91, O 1.95, O 1.98, O 2.31", "guest_moves_Å": 3.5, "film's_largest_move_Å": 2.7, "lesser_sites_passed": 3}, {"top_eV": 2.72, "neighbours_at_the_top_Å": "O 1.82, O 1.89, O 1.96, O 2.10, O 2.56", "next_site_eV": 1.08, "neighbours_there_Å": "O 1.82, O 1.88, O 1.95, O 1.97", "guest_moves_Å": 2.6, "film's_largest_move_Å": 2.3}, {"top_eV": 2.55, "neighbours_at_the_top_Å": "O 1.76, O 1.92, O 1.95, O 2.13", "next_site_eV": 1.15, "neighbours_there_Å": "O 1.83, O 1.85, O 1.94, O 1.95", "guest_moves_Å": 4.3, "film's_largest_move_Å": 2.6, "lesser_sites_passed": 5}, {"top_eV": 3.07, "neighbours_at_the_top_Å": "O 1.75, O 1.88, O 1.88, Zn 2.75", "next_site_eV": 0.99, "neighbours_there_Å": "O 1.84, O 1.85, O 1.91, O 2.03, O 2.40, Zn 2.57", "guest_moves_Å": 4.9, "film's_largest_move_Å": 2.1, "lesser_sites_passed": 11}, {"top_eV": 2.62, "neighbours_at_the_top_Å": "O 1.79, O 1.86, O 1.91, O 2.18, O 2.36, Sn 2.59", "next_site_eV": 0.43, "neighbours_there_Å": "O 1.88, O 1.95, O 2.05, O 2.10, O 2.16, O 2.20", "guest_moves_Å": 4.6, "film's_largest_move_Å": 2.1, "lesser_sites_passed": 5}], "film's_bonds_changed_at_the_end": {"broken": {"Zn–O": 11, "Sn–O": 1}, "made": {"Zn–O": 9, "Sn–O": 2}}, "lasting_change_in_the_film_eV": -1.73}}, "cell 2": {"search": "9 paths that a learned potential proposed, 545 pulls and 19 bands met 222 sites and 70 converged saddles, in 19,502 force calls, of which the last 3,898 gained little or nothing.", "r²SCAN": {"first_site": {"film's_bonds_changed": {"broken": {"Zn–O": 7, "Sn–O": 3}, "made": {"Sn–O": 4, "Zn–O": 8}}, "neighbours_Å": "O 1.96, O 1.96, O 1.98, O 2.03, O 2.08, O 2.18", "guest's_Bader_charge_e": 1.84, "cell's_moment_μB": 5.0, "guest's_Hirshfeld_moment_μB": 4.06, "highest_filled_level": {"over_the_film's_valence_edge_eV": -0.11, "share_on_the_guest": 0.27}, "film's_strain_energy_eV": 5.34, "atoms_within_3.6_Å_of_the_guest_xyz": "O 1.73 0.92 0.11; O 1.32 -1.24 -0.74; O -1.68 0.21 1.04; O -1.12 -0.81 -1.49; O 0.30 -1.18 1.69; O -0.48 2.06 -0.53; Zn 1.04 -2.78 0.65; Sn 0.50 -1.76 -2.45; Sn -2.33 1.96 0.38; Sn -1.73 -1.61 2.02; Sn 1.25 2.79 0.61; O 0.63 2.07 2.40; Sn 3.24 -0.44 0.30; O -0.83 -3.29 0.80; Zn 0.73 -0.62 3.43; Zn -1.91 -2.91 -0.84"}, "highest_top": {"distance_from_the_lowest_site_Å": 3.5, "film's_bonds_changed_since_then": {"broken": {"Zn–O": 12, "Sn–O": 7}, "made": {"Zn–O": 12, "Sn–O": 5}}, "neighbours_Å": "O 1.77, O 1.79, O 1.89, O 2.40", "guest's_Bader_charge_e": 1.71, "cell's_moment_μB": 5.0, "guest's_Hirshfeld_moment_μB": 3.99, "highest_filled_level": {"over_the_film's_valence_edge_eV": -0.32, "share_on_the_guest": 0.25}, "film's_strain_energy_eV": 5.37, "atoms_within_3.6_Å_of_the_guest_xyz": "O -0.25 -0.30 1.73; O 1.71 0.34 -0.43; O -1.09 0.30 -1.51; O 0.99 -2.18 0.08; O -0.73 2.81 -0.10; Zn -2.80 -0.27 -0.95; Zn -0.77 -1.57 -2.41; Zn 0.10 -2.39 1.99; Zn 1.92 1.82 -1.65; Sn 2.88 -1.12 0.56; Zn 1.43 0.65 2.78; Zn -2.06 -0.05 2.54; O -3.04 -0.73 1.00; O 2.27 -0.97 2.40; O -2.28 -2.19 -1.42; Sn -0.81 1.37 -3.20"}, "hops": [{"top_eV": 1.48, "neighbours_at_the_top_Å": "O 1.80, O 1.84, O 1.97, O 1.99", "next_site_eV": 0.66, "neighbours_there_Å": "O 1.79, O 1.85, O 1.90, O 1.93", "guest_moves_Å": 3.3, "film's_largest_move_Å": 3.7, "lesser_sites_passed": 7}, {"top_eV": 1.88, "neighbours_at_the_top_Å": "O 1.77, O 1.79, O 1.89, O 2.40", "next_site_eV": 1.08, "neighbours_there_Å": "O 1.82, O 1.86, O 1.89, O 1.95", "guest_moves_Å": 1.6, "film's_largest_move_Å": 2.0, "lesser_sites_passed": 1}, {"top_eV": 1.62, "neighbours_at_the_top_Å": "O 1.85, O 1.90, O 2.01, O 2.02, O 2.38", "next_site_eV": 0.92, "neighbours_there_Å": "O 1.82, O 1.83, O 1.93, O 1.99", "guest_moves_Å": 0.2, "film's_largest_move_Å": 0.8, "lesser_sites_passed": 3}, {"top_eV": 1.88, "neighbours_at_the_top_Å": "O 1.82, O 1.86, O 1.99, O 2.19, Zn 2.95", "next_site_eV": 0.64, "neighbours_there_Å": "O 1.89, O 1.90, O 1.93, O 1.99, O 2.34", "guest_moves_Å": 4.0, "film's_largest_move_Å": 2.4, "lesser_sites_passed": 7}, {"top_eV": 1.76, "neighbours_at_the_top_Å": "O 1.85, O 1.85, O 1.88, O 2.54, O 2.56", "next_site_eV": 0.17, "neighbours_there_Å": "O 1.88, O 1.91, O 1.94, O 1.97, O 2.13", "guest_moves_Å": 2.6, "film's_largest_move_Å": 2.5, "lesser_sites_passed": 3}, {"top_eV": 1.15, "neighbours_at_the_top_Å": "O 1.85, O 1.88, O 1.90, O 1.94", "next_site_eV": 0.68, "neighbours_there_Å": "O 1.85, O 1.88, O 1.99, O 2.11, O 2.19", "guest_moves_Å": 2.3, "film's_largest_move_Å": 3.5, "lesser_sites_passed": 1}], "film's_bonds_changed_at_the_end": {"broken": {"Sn–O": 4, "Zn–O": 11}, "made": {"Sn–O": 4, "Zn–O": 11}}, "lasting_change_in_the_film_eV": -1.2}}}, "run_times": ["further relaxations at one charge, in r²SCAN at the searches' cutoff, in our DFT code, 2 runs (106 atoms): 137 to 158 s each on one H100.", "a stretch of the search for hops, in r²SCAN at the searches' cutoff, in our DFT code, 11 runs (106 atoms): 548 to 1,916 s each on one H100.", "searches for saddles and their ends with a learned potential, and not DFT, 8 runs (106 atoms): 320 to 619 s each on one shared H100.", "saddles from proposed paths, in r²SCAN at the searches' cutoff, in our DFT code, 4 runs (106 atoms): 129 to 447 s each on one H100.", "bands that could complete a lower chain, in r²SCAN at the searches' cutoff, in our DFT code, 4 runs (106 atoms): 37 to 96 s each on one H100.", "relaxations of the film with the guest taken out, in r²SCAN at the searches' cutoff, in our DFT code, 4 runs (105 atoms): 430 to 717 s each on 4 vCPUs (AMD EPYC 9755).", "single points in r²SCAN, with the search for lower states, in our DFT code, 10 runs (105 to 106 atoms): 82 to 1,031 s each on 8 vCPUs (AMD EPYC 9755).", "single points in r²SCAN, then r²SCAN+rVV10, then PBEsol, with the search for lower states, in our DFT code, 6 runs (106 atoms): 263 to 474 s each on 8 vCPUs (AMD EPYC 9755).", "single points in HSE06, then DD-PBE0, with the search for lower states, in our DFT code, 6 runs (106 atoms): 29 to 40 s each on one H100."]}